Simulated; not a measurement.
{"formula": "LaCoRhSi2", "space_group": "I-4m2", "property": "electric field gradients and quadrupole couplings", "method": {"name": "r²SCAN", "program": "dft", "known_error": "In our tests on 74 crystals, none a known magnet or with a U, 83 quadrupole couplings lay typically 10% from the measured ones, but small ones can be far off, and in four salts with nearly degenerate d orbitals Fe's Mössbauer splittings were mostly 1.6 to 3 times too large."}, "notes": ["The gradients are for atoms at rest. Vzz is the tensor's principal value of largest size. A coupling is the size of eQVzz/h, for the isotope's tabulated quadrupole moment Q (Stone, IAEA, INDC(NDS)-0833, 2021).", "The gradients are those of the magnetic state, whose order, uneven filling of the orbitals or slight distortion can give a site a gradient or an asymmetry that the structure's symmetry forbids. Where it makes a site's atoms differ, the largest is given. An NQR line leaves out the hyperfine field of that order, which would split it.", "The remaining notes are on the crystal's structure and ground state.", "r²SCAN puts the magnetic metals Cr, Fe and Co too low in energy beside many of their compounds, so one that has been made can seem unstable, most of all where that element is among its competing phases."], "caution": "Some of these results are doubtful; see the notes after them.", "structure": {"cell": {"a": 4.121, "c": 10.06}, "sites": [["La", "2a", 0, 0, 0], ["Co", "2c", 0, 0.5, 0.25], ["Rh", "2d", 0, 0.5, 0.75], ["Si", "4e", 0, 0, 0.3641]], "relaxed_in": "r²SCAN", "starting_structure": "a calculated one from the Alexandria database"}, "values": {"sites": {"La": {"Vzz_1e21_V_per_m2": -6.64, "asymmetry": 0.06, "isotope": "139La", "quadrupole_coupling_size_MHz": 33.1, "highest_NQR_line_MHz": 7.09}, "Co": {"Vzz_1e21_V_per_m2": -1.39, "asymmetry": 0.05, "Vzz_axis": "along c", "isotope": "59Co", "quadrupole_coupling_size_MHz": 14.1, "highest_NQR_line_MHz": 3.02}, "Rh": {"Vzz_1e21_V_per_m2": -1.75, "asymmetry": 0.07}, "Si": {"Vzz_1e21_V_per_m2": 2.9, "asymmetry": 0.39}}}, "ground_state": {"method": "r²SCAN", "program": "dft", "energy_above_hull_meV_per_atom": 17, "magnetic_order": "antiferromagnetic"}, "notes_on_the_results": {"notes": ["By Löwdin's projections, Co's d orbitals hold 7.91 electrons, and dxy + dx²−y² − (dxz + dyz)/2 − dz² is −0.11, with z along the axis of Vzz. These counts move charge from anions to cations, so they compare only between sites with like neighbours, and to about 0.03 electron. A positive imbalance makes Vzz more positive, but uneven p orbitals, which aren't counted, often outweigh it.", "At La, Rh and Si, a coarser mesh of k-points may change the gradient by up to a quarter, or by 0.04 × 10²¹ V/m² where it is small.", "The remaining notes are on the crystal's structure and ground state.", "Only some starts reach its moments, and DFT often gives such a metal moments that the real one lacks, so this one's may not be real."]}, "run_times": {"this_property": ["r²SCAN single point with electric field gradients, 2 runs (10 atoms, spin-polarised): 2.0 min (11×11×11 k-mesh) and 3.0 min (2,352 k-points) on 16 vCPUs (AMD EPYC).", "r²SCAN single point (10 atoms, 576 k-points, spin-polarised): 75 s on 16 vCPUs (AMD EPYC).", "Together these used 1.7 vCPU-hours."]}}